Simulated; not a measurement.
{"step": "Ti(NH3)Br4* → TiBr4* + NH3*", "face": "TiN(100)", "about": "Part of a network of reactions for the thermal atomic layer deposition of TiN on itself. The slab was cut from the crystal at rev-vdW-DF2's lattice (a = 4.230 Å), and is 6.4 Å thick, with its lowest 50% of atoms held and N and Ti outermost. In rev-vdW-DF2 it had the lowest surface energy of 6 endings with the film's own formula, of 6 low-index faces that aren't polar, each in its smallest cell. In rev-vdW-DF2's tests of this slab with Cl, CO and an adatom, a finer k-mesh than the energies' moved an energy of adsorption by up to 0.03 eV (1.4%), a wider cell (where the site was the same) by 0.010 eV (0.5%), and more held layers by 0.12 eV (6.2%), where the percentages are of those energies' mean size. Its low work function can bring the program's warning of density in the vacuum, but 7.5 Å more vacuum moved the energies of NH₃, NH₂ and Br by under 0.001 eV (0.1% of their binding). Vibrations are taken on a rigid slab, so by the reduced mass the stretch of a bond to one of its N, other than H's, can be a quarter or more too low.", "method": "Plane-wave PAW DFT in our DFT code. rev-vdW-DF2 made the structures and vibrations, from starts that learned potentials proposed, and r²SCAN+rVV10, optB88-vdW and RPBE are single points on those structures. optB88-vdW is close kin to rev-vdW-DF2, so their agreement shows little, and RPBE has no dispersion, so it binds large fragments too weakly. A star marks what is adsorbed. Each fragment is alone in its cell on a clean face, where a film that grows is crowded and rough. Energies are electronic, with no zero-point energy unless they say so. The slab is Ti48N48, with its lowest 48 atoms held, in a cell of 1.07 nm² by 25 Å, with a dipole correction. Its k-mesh is 2×2 shifted for structures and 3×3 for energies, which are extrapolated from a Gaussian smearing of 0.2 eV. Each energy had a search for lower electronic states. rev-vdW-DF2's also tested for a magnet, and the other methods have spin only where it found one. Wavenumbers are with the slab held still, so by the reduced mass the stretch of a bond to one of its atoms is too low, by up to about half where that atom is much the lighter. Reactants and products are each at their lowest found, and apart, from runs that aren't among those timed here. For a metal complex that any cycle doses, a whole silane, H2, O2, O3 and N2O, that is only among the forms in which it lands from the gas. Atoms count as bonded within 1.22 times the sum of their covalent radii plus 0.1 Å, and hollows of different stacking aren't told apart.", "search": "The learned potential PET-MAD began 18 scans and 40 guesses with the bonds half made, and refined the lowest, which it also tried at 24 other places. Another learned potential climbed from 32 copies of the lowest tops. DFT tried 3 of the lowest paths, and a lower one may exist. Moves between sites and conformers are taken to be faster than the step. One calculator jumped between all these structures, which is the likely cause of any warning on its trajectory's energy.", "known_errors": ["Against 15 barriers of small molecules on Ru, Rh, Ir and NiAl, derived from measurements (three are those of functionals that match molecular beams, one of them RPBE), the mean absolute error was 0.41 eV (46% of the mean size) in rev-vdW-DF2, 0.50 (55%) in r²SCAN+rVV10, 0.35 (39%) in optB88-vdW and 0.16 (18%) in RPBE. On average rev-vdW-DF2 put the 7 from the gas 0.56 eV (77%) too low, the 5 splittings on the surface 0.29 eV (31%) too low and the 3 recombinations 0.28 eV (22%) too high. In rev-vdW-DF2, 29 differences between them of over 0.2 eV (0.87 on average) were 58% off, and 86% had the right sign. So rev-vdW-DF2 missed our pass mark (0.2 eV and 25%, with differences under 50% off and 85% right in sign). RPBE met it. Trends between faces are barely tested. No measured case had a halogen, a precursor or a large ligand, or was on Mo or a silicide.", "In all 26 whole reactions that were checked against tabulated enthalpies (of metal halides, carbonyls and RuO₄), all four methods put the way from the gaseous precursor to the film too far uphill, by a mean 1.6 to 1.9 eV a molecule (47% to 57% of the mean size). Their spread doesn't show this error, and how it's shared among the steps is unknown.", "A random 162 steps were searched again on PET-MAD alone, about three times as hard and from another seed. In rev-vdW-DF2 its top was over 0.1 eV lower (about 14% of a typical barrier) in 24, and that much higher in 11. Only 10 of the lower ones were converged saddles that lead to the products, and those were at most 0.5 eV lower.", "As a test of the program alone, VASP made r²SCAN+rVV10 single points on the same structures for 1099 steps of smaller fragments without spin. Its barriers differed from our DFT code's by a mean 0.004 eV (0.6% of their mean size), and by at most 0.03."], "outcome": "On the lowest proposed path DFT couldn't converge this step's saddle, so the barrier is only an estimate, which may be too high or too low. The top is no stationary point: DFT relaxed it with its reacting coordinates held where PET-MAD's path was highest, and with springs on any other bond within the adsorbate that was about to part. ", "reaction_energy_eV": {"rev-vdW-DF2": 0.03, "r²SCAN+rVV10": 0.15, "optB88-vdW": 0.05, "RPBE": 0.11, "range": "0.12 eV, of values near zero (0.12 eV without RPBE)", "signs": "too near zero to tell"}, "in_rev-vdW-DF2": {"apart": {"Ti(NH3)Br4*": "Ti to 1 N and 4 Ti; Br to 1 Ti (×4)", "TiBr4*": "Ti to 1 N and 4 Ti; Br to 1 Ti (×4)", "NH3*": "N to 1 Ti"}, "at_the_top": {"bonds_to_the_slab_Å": {"Ti1–N(s)": [1.96], "Ti1–Ti(s)": [3.04, 3.04, 3.04, 3.04], "Br2–Ti(s)": [2.67], "Br3–Ti(s)": [2.66], "Br4–Ti(s)": [2.67], "Br5–Ti(s)": [2.67]}, "own_bonds_Å": {"Ti1–Br2": 2.54, "Ti1–Br3": 2.54, "Ti1–Br4": 2.54, "Ti1–Br5": 2.54, "N6–H7": 1.02, "N6–H8": 1.02, "N6–H9": 1.02}, "bader_charge_e": -0.8, "bader_charges_e": {"Ti1": 1.6, "Br2": -0.6, "Br3": -0.59, "Br4": -0.6, "Br5": -0.6, "N6": -1.01, "H7": 0.34, "H8": 0.33, "H9": 0.33}, "work_function_eV": {"clean": 3.17, "with_it": 4.7}, "d_band_centre_of_the_bonded_atoms_when_clean_eV": 0.79, "largest_move_of_a_slab_atom_Å": 0.2, "wavenumbers_cm-1": "25i 32 45 51 54 58 77 88 104 107 108 110 120 121 124 151 163 167 272 274 319 978 1606 1610 3357 3484 3493", "structure_Å": "Ti1 0.00 0.00 2.09; Br2 -2.44 -0.49 2.63; Br3 2.43 0.47 2.63; Br4 0.48 -2.44 2.63; Br5 -0.51 2.43 2.63; N6 2.36 3.20 4.95; H7 1.75 3.17 4.13; H8 3.30 2.97 4.63; H9 2.38 4.17 5.28; Ti(s) -0.43 2.15 -0.02; Ti(s) 2.14 0.43 -0.02; Ti(s) -2.15 -0.43 -0.02; Ti(s) 0.42 -2.15 -0.02; N(s) 0.00 0.00 0.13"}}, "notes": ["Another path has a saddle in rev-vdW-DF2, at +0.74 eV from this top."], "notes_on_the_results": {"doubts": ["The minimum just after the top lies 0.23 eV below the products apart, so the way back from there is that much higher."]}, "run_times": ["a search for a fragment's poses with the learned potential PET-MAD (105 atoms): 713 s on 16 vCPUs (Intel Xeon).", "a search for a step's saddles with the learned potential PET-MAD (105 atoms): 3,255 s on 16 vCPUs (Intel Xeon).", "rev-vdW-DF2 search for a saddle and its ends in our DFT code, with the learned potential PET-MAD choosing the steps, 2 runs (105 atoms): 941 to 4,312 s each on 16 vCPUs (AMD EPYC).", "rev-vdW-DF2 relaxation of a slab in our DFT code (96 atoms): 72 s on 16 vCPUs (Intel Xeon).", "rev-vdW-DF2 single point on a slab in our DFT code, with a search for lower electronic states, 3 runs (96 to 105 atoms): 53 to 604 s each on 16 vCPUs (AMD EPYC, Intel Xeon).", "r²SCAN+rVV10 single point on a slab in our DFT code, with a search for lower electronic states, 2 runs (96 to 105 atoms): 141 to 272 s each on 16 vCPUs (AMD EPYC, Intel Xeon).", "optB88-vdW single point on a slab in our DFT code, with a search for lower electronic states, 2 runs (96 to 105 atoms): 53 to 58 s each on 16 vCPUs (AMD EPYC).", "RPBE single point on a slab in our DFT code, with a search for lower electronic states, 2 runs (96 to 105 atoms): 52 to 125 s each on 16 vCPUs (AMD EPYC, Intel Xeon).", "searches for saddles and their ends with a learned potential, and not DFT (105 atoms): 32 s on one shared H100.", "rev-vdW-DF2 force constants of an adsorbate by finite differences in our DFT code, 2 runs (105 atoms): 547 to 1,612 s each on 16 vCPUs (Intel Xeon)."]}